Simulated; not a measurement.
{"material": "amorphous B₁O₀.₃₃N₀.₇₈ on Ge", "family": "amorphous insulators on silicon, germanium and other cubic channels", "design": {"channel": "Ge", "host": "B", "guest": null, "share": 0.5, "nitrogen": 0.7}, "what": "one periodic stack of amorphous B₁O₀.₃₃N₀.₇₈ and Ge(001), with two interfaces", "formula": "B89Ge88N77O34", "method": "A stack is periodic, with two abrupt interfaces on Ge(001), and has no native oxide, interlayer, hydrogen or fixed charge. The insulator has just enough extra anions to take the electrons of the faces' cut bonds. The insulator was melted and quenched between the faces by the learned potential PET-MAD, with every mass set to 25 u, under restraints that keep the channel whole, its back bonds free of anions, the anions apart and the film unpolarised. Then r²SCAN relaxed it for up to about eight steps at one k-point, with the channel's inner planes held, and lined up the two sides by the potentials at their atoms. The insulator's edges are medians over 6 cells of the glass alone, which PET-MAD quenched and r²SCAN relaxed. They are from PBE0 with 1/ε∞ of exact exchange, in one snapshot of PET-MAD's zero-point and 300 K vibrations. The channel's edges are HSE06's at r²SCAN's lattice, with the valence edge raised as spin–orbit coupling raises r²SCAN's. The code is our DFT code, but for the channel's lattice and spin–orbit shift and the glass's ε∞, which are VASP's.", "check_against_measurements": {"summary": "This method failed its check, against internal photoemission from one group on 12 channels and photoemission from seven groups on silicon. Between channels, a change in the insulator's conduction edge over the channel's valence edge was 0.68 eV off (root mean square), where 0.5 was allowed and predicting no change gives 0.70. A change of insulator was 0.69 eV off for electrons, against 0.64, and 0.87 for holes, against 0.92. Without silica, both were about twice as far off as predicting no change. Against internal photoemission, the conduction edges of insulators other than silica lay 0.5 eV too low on silicon, on average, and 0.5 eV too high on germanium. Barriers for holes were 0.7 eV too high on average, and Al₂O₃'s and HfO₂'s on silicon 0.9 to 2.3 eV too high. Nine of the alloy channels weren't compared, SiGe among them. The channel's gap, which the barrier for electrons subtracts, is unchecked, as are the density, the permittivity and the bonds.", "properties": {}}, "caveats": ["The potential feels no long-range field, and it sets where the ions near the interface end up, and so the interface's dipole. Melting eight pairs again in r²SCAN moved their mean barriers by up to 0.7 eV, and the standard errors leave that out.", "A stack has a gap if r²SCAN gives it over 0.3 eV at its one k-point. The others are averaged in, and the mean is unsound if they are the majority.", "By our own rule, a cell is partly crystallised if its cations' strongest Bragg peak is over half a perfect crystal's. Glassy ones have 0.15 to 0.4 of it, and some lie between.", "The hybrid's gaps of these glasses can miss those of real films by about 2 eV either way. Silica's is 9.9 eV against a measured 8.9 (Afanas'ev and Stesmans, 2000)."], "this_stack": {"electron_barrier_ev": null, "hole_barrier_ev": null, "r2scan_gap_at_one_k_point_ev": 0.016}, "mean_of_all_stacks": {"electron_barrier_ev": null, "hole_barrier_ev": null, "percent_with_a_gap": 0.0}, "partly_crystallised": false, "strongest_bragg_peak_of_the_cations": 0.09, "mean_atom_of_the_channel_faces": {"bonds_to_insulator_anions": 1.5, "bonds_to_insulator_cations": 0.125, "bonds_along_the_face": 0.25, "share_with_under_four_bonds": 0.188}, "largest_force_left_ev_angstrom": 1.247, "quench_ps": 13.8, "structure_from_learned_potential": {"lattice_angstrom": [[11.361, 0.0, 0.0], [0.0, 11.361, 0.0], [0.0, 0.0, 35.182]], "sites_fractional": [["Ge", 0.9794, 0.9881, 0.411], ["Ge", 0.2786, 0.2449, 0.4003], ["Ge", 0.0121, 0.4988, 0.3897], ["Ge", 0.3196, 0.797, 0.4159], ["Ge", 0.5326, 0.9937, 0.403], ["Ge", 0.7171, 0.2254, 0.4051], ["Ge", 0.531, 0.5231, 0.4146], ["Ge", 0.7123, 0.6711, 0.4123], ["Ge", 0.1401, 0.3618, 0.3593], ["Ge", 0.3967, 0.113, 0.3617], ["Ge", 0.1401, 0.879, 0.3739], ["Ge", 0.3949, 0.6319, 0.3695], ["Ge", 0.6167, 0.3821, 0.3664], ["Ge", 0.8699, 0.1201, 0.3652], ["Ge", 0.6493, 0.854, 0.3655], ["Ge", 0.8665, 0.6272, 0.3611], ["Ge", 0.9971, 0.2445, 0.3233], ["Ge", 0.2508, 0.9987, 0.3255], ["Ge", 0.0089, 0.7571, 0.3266], ["Ge", 0.2597, 0.51, 0.3251], ["Ge", 0.5034, 0.2531, 0.3229], ["Ge", 0.7506, 0.996, 0.3236], ["Ge", 0.5053, 0.7545, 0.324], ["Ge", 0.7483, 0.4936, 0.3223], ["Ge", 0.125, 0.125, 0.2826], ["Ge", 0.375, 0.375, 0.2826], ["Ge", 0.125, 0.625, 0.2826], ["Ge", 0.375, 0.875, 0.2826], ["Ge", 0.625, 0.125, 0.2826], ["Ge", 0.875, 0.375, 0.2826], ["Ge", 0.625, 0.625, 0.2826], ["Ge", 0.875, 0.875, 0.2826], ["Ge", 0.0, 0.0, 0.2422], ["Ge", 0.25, 0.25, 0.2422], ["Ge", 0.0, 0.5, 0.2422], ["Ge", 0.25, 0.75, 0.2422], ["Ge", 0.5, 0.0, 0.2422], ["Ge", 0.75, 0.25, 0.2422], ["Ge", 0.5, 0.5, 0.2422], ["Ge", 0.75, 0.75, 0.2422], ["Ge", 0.125, 0.375, 0.2018], ["Ge", 0.375, 0.125, 0.2018], ["Ge", 0.125, 0.875, 0.2018], ["Ge", 0.375, 0.625, 0.2018], ["Ge", 0.625, 0.375, 0.2018], ["Ge", 0.875, 0.125, 0.2018], ["Ge", 0.625, 0.875, 0.2018], ["Ge", 0.875, 0.625, 0.2018], ["Ge", 0.0, 0.25, 0.1615], ["Ge", 0.25, 0.0, 0.1615], ["Ge", 0.0, 0.75, 0.1615], ["Ge", 0.25, 0.5, 0.1615], ["Ge", 0.5, 0.25, 0.1615], ["Ge", 0.75, 0.0, 0.1615], ["Ge", 0.5, 0.75, 0.1615], ["Ge", 0.75, 0.5, 0.1615], ["Ge", 0.125, 0.125, 0.1211], ["Ge", 0.375, 0.375, 0.1211], ["Ge", 0.125, 0.625, 0.1211], ["Ge", 0.375, 0.875, 0.1211], ["Ge", 0.625, 0.125, 0.1211], ["Ge", 0.875, 0.375, 0.1211], ["Ge", 0.625, 0.625, 0.1211], ["Ge", 0.875, 0.875, 0.1211], ["Ge", 0.9978, 0.0042, 0.0844], ["Ge", 0.2476, 0.2505, 0.0828], ["Ge", 0.9935, 0.5099, 0.0824], ["Ge", 0.2517, 0.7536, 0.0812], ["Ge", 0.5046, 0.9949, 0.077], ["Ge", 0.7389, 0.2515, 0.08], ["Ge", 0.4998, 0.5087, 0.0776], ["Ge", 0.7505, 0.7422, 0.0784], ["Ge", 0.1236, 0.3856, 0.0476], ["Ge", 0.3687, 0.127, 0.042], ["Ge", 0.1247, 0.885, 0.0458], ["Ge", 0.3863, 0.6546, 0.0373], ["Ge", 0.617, 0.375, 0.0355], ["Ge", 0.8721, 0.1214, 0.0441], ["Ge", 0.637, 0.866, 0.0333], ["Ge", 0.8756, 0.6199, 0.0352], ["Ge", 0.9982, 0.2586, 0.0089], ["Ge", 0.2175, 0.0327, 0.0026], ["Ge", 0.9846, 0.7886, 0.0036], ["Ge", 0.2429, 0.5192, 0.0106], ["Ge", 0.4444, 0.2791, 0.0005], ["Ge", 0.8198, 0.9438, 0.0055], ["Ge", 0.5096, 0.7721, 0.9812], ["Ge", 0.8135, 0.4249, 0.0055], ["B", 0.1309, 0.9238, 0.7233], ["N", 0.8852, 0.8377, 0.7708], ["B", 0.5941, 0.3006, 0.7438], ["N", 0.9802, 0.0039, 0.6448], ["B", 0.0803, 0.7451, 0.8214], ["N", 0.0019, 0.1959, 0.6358], ["B", 0.1543, 0.7057, 0.95], ["N", 0.3353, 0.7621, 0.4679], ["N", 0.0851, 0.3267, 0.8461], ["N", 0.9339, 0.3549, 0.8958], ["O", 0.7658, 0.2622, 0.5833], ["N", 0.1115, 0.7583, 0.584], ["O", 0.8426, 0.5481, 0.899], ["B", 0.7747, 0.2516, 0.4822], ["N", 0.9799, 0.6796, 0.8086], ["O", 0.4991, 0.8236, 0.8019], ["N", 0.6755, 0.9223, 0.7724], ["O", 0.3255, 0.5334, 0.9302], ["B", 0.675, 0.3174, 0.6031], ["B", 0.2535, 0.6191, 0.8345], ["O", 0.3212, 0.653, 0.5274], ["B", 0.3924, 0.7685, 0.8051], ["N", 0.26, 0.4659, 0.6456], ["B", 0.8202, 0.1283, 0.8677], ["B", 0.6718, 0.8948, 0.5817], ["O", 0.0912, 0.9351, 0.5475], ["N", 0.8047, 0.969, 0.955], ["N", 0.4555, 0.5142, 0.5589], ["N", 0.0158, 0.2222, 0.7902], ["O", 0.8222, 0.9993, 0.7272], ["N", 0.8572, 0.2137, 0.7362], ["N", 0.3611, 0.3396, 0.4304], ["B", 0.8949, 0.013, 0.9294], ["B", 0.9675, 0.9114, 0.7918], ["B", 0.516, 0.6537, 0.6367], ["N", 0.846, 0.3599, 0.6801], ["N", 0.3711, 0.0731, 0.7811], ["N", 0.4193, 0.3373, 0.9268], ["B", 0.2672, 0.1219, 0.5868], ["N", 0.8348, 0.6143, 0.7592], ["B", 0.9157, 0.1114, 0.6523], ["N", 0.1956, 0.9653, 0.7541], ["B", 0.7876, 0.9225, 0.7566], ["B", 0.8275, 0.1102, 0.7143], ["N", 0.3011, 0.6277, 0.595], ["B", 0.7248, 0.9976, 0.9243], ["B", 0.0393, 0.8416, 0.567], ["N", 0.8142, 0.0456, 0.8985], ["B", 0.0373, 0.1372, 0.9571], ["N", 0.5178, 0.8563, 0.5016], ["N", 0.9538, 0.2339, 0.9578], ["B", 0.7757, 0.2652, 0.6639], ["O", 0.6851, 0.5796, 0.9414], ["B", 0.4463, 0.5503, 0.8124], ["B", 0.0857, 0.6244, 0.4562], ["B", 0.7113, 0.6425, 0.7525], ["B", 0.5661, 0.3355, 0.6666], ["N", 0.6648, 0.2954, 0.6432], ["N", 0.2229, 0.3165, 0.7906], ["B", 0.5047, 0.363, 0.8976], ["N", 0.2993, 0.3336, 0.703], ["O", 0.2653, 0.0661, 0.5508], ["B", 0.0857, 0.5374, 0.9489], ["B", 0.921, 0.6782, 0.654], ["B", 0.9665, 0.131, 0.816], ["N", 0.021, 0.5322, 0.8615], ["O", 0.2894, 0.8169, 0.7943], ["B", 0.8962, 0.7143, 0.7774], ["O", 0.7167, 0.1689, 0.8526], ["N", 0.9145, 0.5696, 0.6623], ["O", 0.7211, 0.147, 0.4898], ["B", 0.8609, 0.8374, 0.6089], ["O", 0.4279, 0.6903, 0.7318], ["B", 0.468, 0.1344, 0.7695], ["N", 0.8247, 0.4192, 0.9536], ["B", 0.9134, 0.7576, 0.4421], ["B", 0.8327, 0.8689, 0.5394], ["N", 0.5716, 0.539, 0.8208], ["N", 0.81, 0.1411, 0.6729], ["B", 0.6477, 0.2668, 0.8546], ["O", 0.6096, 0.9716, 0.9234], ["N", 0.8879, 0.8834, 0.436], ["N", 0.9131, 0.4124, 0.5598], ["N", 0.7064, 0.885, 0.5433], ["B", 0.8818, 0.4954, 0.7692], ["B", 0.3975, 0.3515, 0.465], ["N", 0.9243, 0.7968, 0.6447], ["N", 0.1601, 0.6999, 0.8506], ["B", 0.6254, 0.4603, 0.7289], ["N", 0.7018, 0.9434, 0.4745], ["B", 0.0482, 0.4065, 0.4617], ["O", 0.1763, 0.622, 0.4814], ["N", 0.0651, 0.8062, 0.958], ["N", 0.4476, 0.3424, 0.6512], ["N", 0.9333, 0.1736, 0.8543], ["B", 0.361, 0.6026, 0.5596], ["O", 0.0328, 0.7271, 0.4458], ["N", 0.1014, 0.6256, 0.9187], ["B", 0.2832, 0.057, 0.7505], ["B", 0.3136, 0.8673, 0.9508], ["N", 0.1401, 0.6017, 0.9804], ["B", 0.2404, 0.2269, 0.7055], ["B", 0.6039, 0.4806, 0.8559], ["B", 0.5545, 0.5013, 0.5878], ["N", 0.0512, 0.3977, 0.6628], ["N", 0.4563, 0.1162, 0.9245], ["O", 0.7464, 0.8716, 0.612], ["B", 0.2099, 0.9117, 0.795], ["B", 0.098, 0.9255, 0.9486], ["B", 0.9381, 0.2687, 0.7635], ["B", 0.9275, 0.3902, 0.519], ["B", 0.4036, 0.2687, 0.6236], ["N", 0.1613, 0.0633, 0.6027], ["N", 0.223, 0.9545, 0.956], ["O", 0.3969, 0.4496, 0.7975], ["N", 0.1155, 0.1486, 0.9896], ["O", 0.6585, 0.7169, 0.7763], ["B", 0.9362, 0.4494, 0.6667], ["O", 0.0426, 0.4284, 0.9519], ["N", 0.4922, 0.6574, 0.9415], ["O", 0.6065, 0.3898, 0.5821], ["B", 0.2821, 0.4139, 0.8049], ["O", 0.4187, 0.5933, 0.653], ["B", 0.9945, 0.8892, 0.6637], ["N", 0.5877, 0.5853, 0.6132], ["B", 0.1365, 0.4526, 0.6365], ["N", 0.4045, 0.0954, 0.8528], ["N", 0.8272, 0.3138, 0.5138], ["N", 0.2208, 0.4954, 0.8324], ["N", 0.6315, 0.5867, 0.7243], ["B", 0.9276, 0.4739, 0.8856], ["B", 0.4396, 0.8441, 0.4719], ["B", 0.8649, 0.3289, 0.7183], ["B", 0.1169, 0.4456, 0.8477], ["B", 0.0835, 0.1797, 0.4426], ["B", 0.5755, 0.5739, 0.9251], ["N", 0.5888, 0.3619, 0.7065], ["N", 0.6742, 0.3831, 0.84], ["N", 0.8194, 0.6782, 0.4486], ["O", 0.023, 0.4226, 0.4996], ["B", 0.3651, 0.6469, 0.9367], ["N", 0.435, 0.373, 0.4999], ["O", 0.1894, 0.146, 0.4284], ["B", 0.4641, 0.1499, 0.8802], ["N", 0.9459, 0.0192, 0.8046], ["O", 0.5578, 0.9256, 0.5939], ["B", 0.8215, 0.9049, 0.4715], ["B", 0.3313, 0.3878, 0.6702], ["B", 0.6346, 0.4359, 0.804], ["N", 0.9163, 0.3937, 0.7495], ["B", 0.1166, 0.2858, 0.8068], ["B", 0.003, 0.4512, 0.582], ["B", 0.5213, 0.6431, 0.7247], ["B", 0.782, 0.5124, 0.9311], ["O", 0.2924, 0.1266, 0.7195], ["B", 0.6068, 0.8267, 0.7833], ["N", 0.0929, 0.4869, 0.6006], ["B", 0.0616, 0.2693, 0.6635], ["B", 0.2779, 0.6804, 0.492], ["O", 0.9977, 0.0986, 0.4482], ["B", 0.6317, 0.8938, 0.5072], ["B", 0.1987, 0.6909, 0.5892], ["N", 0.5561, 0.4823, 0.8946], ["N", 0.9108, 0.843, 0.5715], ["N", 0.0196, 0.0232, 0.9384], ["B", 0.0631, 0.0838, 0.6265], ["O", 0.2335, 0.9948, 0.8244], ["O", 0.0855, 0.8547, 0.8039], ["O", 0.0608, 0.2975, 0.4477], ["N", 0.3715, 0.65, 0.8226], ["B", 0.936, 0.351, 0.9386], ["B", 0.0957, 0.63, 0.8794], ["N", 0.6289, 0.1041, 0.4284], ["N", 0.0687, 0.8818, 0.6958], ["N", 0.5396, 0.261, 0.8764], ["N", 0.6444, 0.4015, 0.7655], ["B", 0.4973, 0.9978, 0.9359], ["N", 0.2845, 0.7438, 0.9445], ["N", 0.5224, 0.7748, 0.6477], ["N", 0.3479, 0.199, 0.6019], ["N", 0.3437, 0.4093, 0.9873], ["B", 0.9844, 0.2808, 0.8663], ["B", 0.3386, 0.0549, 0.8219], ["B", 0.3274, 0.5627, 0.6313], ["B", 0.3608, 0.4293, 0.9476], ["B", 0.45, 0.439, 0.529], ["B", 0.4404, 0.2219, 0.9439], ["O", 0.7827, 0.2965, 0.4461], ["B", 0.6806, 0.0645, 0.4637], ["N", 0.4368, 0.9037, 0.957], ["O", 0.8828, 0.8737, 0.5042], ["O", 0.1288, 0.2095, 0.6897], ["B", 0.9638, 0.5682, 0.8248], ["N", 0.0529, 0.5116, 0.4395], ["B", 0.8225, 0.3197, 0.5552], ["N", 0.4365, 0.904, 0.4333], ["B", 0.5337, 0.8546, 0.6225], ["B", 0.1648, 0.0104, 0.5645], ["N", 0.5533, 0.1963, 0.7575], ["O", 0.9018, 0.4821, 0.8086]]}, "structure_after_r2scan": {"lattice_angstrom": [[11.361, 0.0, 0.0], [0.0, 11.361, 0.0], [0.0, 0.0, 35.182]], "sites_fractional": [["Ge", 0.9756, 0.9895, 0.4102], ["Ge", 0.2797, 0.2411, 0.3992], ["Ge", 0.0171, 0.486, 0.3897], ["Ge", 0.3108, 0.7976, 0.4126], ["Ge", 0.5288, 0.994, 0.4004], ["Ge", 0.717, 0.2246, 0.4036], ["Ge", 0.5216, 0.5219, 0.4158], ["Ge", 0.6854, 0.6821, 0.4047], ["Ge", 0.144, 0.3535, 0.3576], ["Ge", 0.3965, 0.1144, 0.3599], ["Ge", 0.1397, 0.8876, 0.3738], ["Ge", 0.3894, 0.6315, 0.3694], ["Ge", 0.6131, 0.3822, 0.368], ["Ge", 0.869, 0.1203, 0.3647], ["Ge", 0.6445, 0.858, 0.3616], ["Ge", 0.8835, 0.6249, 0.3612], ["Ge", 0.9956, 0.2425, 0.3225], ["Ge", 0.2509, 0.0003, 0.3241], ["Ge", 0.0147, 0.7654, 0.326], ["Ge", 0.2585, 0.511, 0.3248], ["Ge", 0.5053, 0.2553, 0.3223], ["Ge", 0.7517, 0.9984, 0.3222], ["Ge", 0.4999, 0.7511, 0.323], ["Ge", 0.7436, 0.4929, 0.3243], ["Ge", 0.125, 0.125, 0.2826], ["Ge", 0.375, 0.375, 0.2826], ["Ge", 0.125, 0.625, 0.2826], ["Ge", 0.375, 0.875, 0.2826], ["Ge", 0.625, 0.125, 0.2826], ["Ge", 0.875, 0.375, 0.2826], ["Ge", 0.625, 0.625, 0.2826], ["Ge", 0.875, 0.875, 0.2826], ["Ge", 0.0, 0.0, 0.2422], ["Ge", 0.25, 0.25, 0.2422], ["Ge", 0.0, 0.5, 0.2422], ["Ge", 0.25, 0.75, 0.2422], ["Ge", 0.5, 0.0, 0.2422], ["Ge", 0.75, 0.25, 0.2422], ["Ge", 0.5, 0.5, 0.2422], ["Ge", 0.75, 0.75, 0.2422], ["Ge", 0.125, 0.375, 0.2018], ["Ge", 0.375, 0.125, 0.2018], ["Ge", 0.125, 0.875, 0.2018], ["Ge", 0.375, 0.625, 0.2018], ["Ge", 0.625, 0.375, 0.2018], ["Ge", 0.875, 0.125, 0.2018], ["Ge", 0.625, 0.875, 0.2018], ["Ge", 0.875, 0.625, 0.2018], ["Ge", 0.0, 0.25, 0.1615], ["Ge", 0.25, 0.0, 0.1615], ["Ge", 0.0, 0.75, 0.1615], ["Ge", 0.25, 0.5, 0.1615], ["Ge", 0.5, 0.25, 0.1615], ["Ge", 0.75, 0.0, 0.1615], ["Ge", 0.5, 0.75, 0.1615], ["Ge", 0.75, 0.5, 0.1615], ["Ge", 0.125, 0.125, 0.1211], ["Ge", 0.375, 0.375, 0.1211], ["Ge", 0.125, 0.625, 0.1211], ["Ge", 0.375, 0.875, 0.1211], ["Ge", 0.625, 0.125, 0.1211], ["Ge", 0.875, 0.375, 0.1211], ["Ge", 0.625, 0.625, 0.1211], ["Ge", 0.875, 0.875, 0.1211], ["Ge", 0.9968, 0.0045, 0.0837], ["Ge", 0.2457, 0.2501, 0.0825], ["Ge", 0.9928, 0.5064, 0.0819], ["Ge", 0.2508, 0.7546, 0.0809], ["Ge", 0.5025, 0.9955, 0.0769], ["Ge", 0.7427, 0.2505, 0.079], ["Ge", 0.4961, 0.5102, 0.0778], ["Ge", 0.747, 0.7441, 0.0783], ["Ge", 0.1213, 0.3839, 0.0459], ["Ge", 0.3636, 0.1233, 0.0411], ["Ge", 0.1218, 0.882, 0.0445], ["Ge", 0.38, 0.651, 0.036], ["Ge", 0.6022, 0.3658, 0.0362], ["Ge", 0.8719, 0.1203, 0.0418], ["Ge", 0.6325, 0.8663, 0.0326], ["Ge", 0.8779, 0.6251, 0.0354], ["Ge", 0.0118, 0.2448, 0.0074], ["Ge", 0.2169, 0.0245, 0.0001], ["Ge", 0.9789, 0.7925, 0.0018], ["Ge", 0.2364, 0.5183, 0.0089], ["Ge", 0.4327, 0.2755, 0.9987], ["Ge", 0.8135, 0.9432, 0.0041], ["Ge", 0.4993, 0.7648, 0.9797], ["Ge", 0.763, 0.4648, 0.0007], ["B", 0.0993, 0.9368, 0.7229], ["N", 0.8529, 0.8434, 0.7717], ["B", 0.5667, 0.2868, 0.7409], ["N", 0.9497, 0.0121, 0.6411], ["B", 0.0486, 0.7471, 0.8206], ["N", 0.9811, 0.2033, 0.6427], ["B", 0.1439, 0.7006, 0.948], ["N", 0.3256, 0.7676, 0.4649], ["N", 0.0626, 0.3298, 0.841], ["N", 0.9254, 0.3504, 0.8956], ["O", 0.7461, 0.2806, 0.581], ["N", 0.1012, 0.7907, 0.5874], ["O", 0.819, 0.5361, 0.8975], ["B", 0.7763, 0.2477, 0.4807], ["N", 0.9453, 0.6825, 0.8087], ["O", 0.4691, 0.8317, 0.7998], ["N", 0.6604, 0.9284, 0.7822], ["O", 0.3131, 0.5267, 0.9281], ["B", 0.6515, 0.3298, 0.6006], ["B", 0.2286, 0.6233, 0.8315], ["O", 0.3042, 0.6791, 0.528], ["B", 0.3635, 0.7708, 0.8025], ["N", 0.2303, 0.4749, 0.6442], ["B", 0.8043, 0.1259, 0.8666], ["B", 0.6524, 0.8948, 0.5782], ["O", 0.06, 0.948, 0.5441], ["N", 0.7972, 0.9643, 0.9535], ["N", 0.427, 0.5262, 0.5578], ["N", 0.9866, 0.229, 0.7855], ["O", 0.7813, 0.0055, 0.7278], ["N", 0.818, 0.221, 0.7351], ["N", 0.3625, 0.3403, 0.4277], ["B", 0.8864, 0.0096, 0.9276], ["B", 0.9427, 0.9145, 0.7905], ["B", 0.4868, 0.6629, 0.6353], ["N", 0.8152, 0.3637, 0.6781], ["N", 0.3418, 0.0814, 0.7807], ["N", 0.4015, 0.3295, 0.9245], ["B", 0.2241, 0.1503, 0.5802], ["N", 0.792, 0.6202, 0.7612], ["B", 0.8878, 0.1177, 0.6539], ["N", 0.1656, 0.9751, 0.754], ["B", 0.7608, 0.9345, 0.7588], ["B", 0.7893, 0.1168, 0.7137], ["N", 0.2789, 0.6418, 0.5955], ["B", 0.7154, 0.9956, 0.9236], ["B", 0.0195, 0.8555, 0.567], ["N", 0.804, 0.0434, 0.8971], ["B", 0.0334, 0.131, 0.9544], ["N", 0.5086, 0.8638, 0.4971], ["N", 0.9516, 0.2293, 0.9575], ["B", 0.7445, 0.2695, 0.6623], ["O", 0.6665, 0.5572, 0.9432], ["B", 0.4217, 0.5527, 0.8094], ["B", 0.0848, 0.6246, 0.4534], ["B", 0.6718, 0.6444, 0.7486], ["B", 0.5371, 0.3337, 0.6637], ["N", 0.6364, 0.3, 0.6399], ["N", 0.1897, 0.3311, 0.7827], ["B", 0.4853, 0.3558, 0.8953], ["N", 0.2847, 0.3431, 0.7012], ["O", 0.2186, 0.0965, 0.5439], ["B", 0.075, 0.5334, 0.9478], ["B", 0.888, 0.6878, 0.6547], ["B", 0.9416, 0.1381, 0.8122], ["N", 0.9971, 0.5316, 0.8597], ["O", 0.2606, 0.8183, 0.7907], ["B", 0.858, 0.7164, 0.7792], ["O", 0.6982, 0.1626, 0.8517], ["N", 0.8703, 0.5799, 0.663], ["O", 0.7223, 0.1418, 0.487], ["B", 0.8391, 0.8405, 0.6072], ["O", 0.3849, 0.6663, 0.7319], ["B", 0.4441, 0.131, 0.7677], ["N", 0.8162, 0.4126, 0.9547], ["B", 0.9192, 0.7542, 0.4307], ["B", 0.8168, 0.858, 0.537], ["N", 0.5464, 0.5349, 0.8179], ["N", 0.7771, 0.1448, 0.6719], ["B", 0.6272, 0.2591, 0.8522], ["O", 0.5997, 0.9734, 0.9226], ["N", 0.8854, 0.8783, 0.4336], ["N", 0.9027, 0.4213, 0.5575], ["N", 0.6924, 0.884, 0.5402], ["B", 0.8425, 0.5004, 0.7698], ["B", 0.3806, 0.3551, 0.464], ["N", 0.8992, 0.8044, 0.6436], ["N", 0.1323, 0.7007, 0.8482], ["B", 0.589, 0.4484, 0.7279], ["N", 0.6972, 0.9378, 0.4709], ["B", 0.0523, 0.4026, 0.462], ["O", 0.1687, 0.6285, 0.4805], ["N", 0.0551, 0.8025, 0.9555], ["N", 0.4183, 0.348, 0.6474], ["N", 0.914, 0.1741, 0.8511], ["B", 0.3364, 0.6193, 0.5597], ["O", 0.0369, 0.7253, 0.438], ["N", 0.087, 0.6205, 0.9169], ["B", 0.2511, 0.0681, 0.7509], ["B", 0.3041, 0.8595, 0.9485], ["N", 0.1314, 0.5979, 0.9786], ["B", 0.211, 0.2467, 0.7096], ["B", 0.5809, 0.4746, 0.853], ["B", 0.5271, 0.5115, 0.5858], ["N", 0.0167, 0.4152, 0.6602], ["N", 0.4388, 0.109, 0.923], ["O", 0.7233, 0.8728, 0.609], ["B", 0.1832, 0.9138, 0.7935], ["B", 0.0897, 0.9216, 0.9462], ["B", 0.8995, 0.2769, 0.7613], ["B", 0.9253, 0.3886, 0.5181], ["B", 0.37, 0.2839, 0.6179], ["N", 0.1236, 0.0876, 0.5978], ["N", 0.2158, 0.9481, 0.9534], ["O", 0.3687, 0.457, 0.7918], ["N", 0.1184, 0.142, 0.9857], ["O", 0.6119, 0.7376, 0.7621], ["B", 0.898, 0.4606, 0.6656], ["O", 0.0336, 0.4237, 0.9514], ["N", 0.4802, 0.6489, 0.9399], ["O", 0.5823, 0.4031, 0.5796], ["B", 0.2537, 0.4253, 0.7988], ["O", 0.3948, 0.5965, 0.6526], ["B", 0.966, 0.8996, 0.6617], ["N", 0.5599, 0.5975, 0.6111], ["B", 0.1042, 0.4728, 0.6361], ["N", 0.3831, 0.0924, 0.8518], ["N", 0.825, 0.3123, 0.5122], ["N", 0.1938, 0.5008, 0.8275], ["N", 0.5948, 0.5746, 0.7234], ["B", 0.9107, 0.4682, 0.8847], ["B", 0.4284, 0.8502, 0.4681], ["B", 0.8284, 0.3365, 0.7168], ["B", 0.0925, 0.449, 0.8438], ["B", 0.086, 0.1769, 0.4416], ["B", 0.558, 0.5618, 0.9242], ["N", 0.5576, 0.351, 0.704], ["N", 0.648, 0.3756, 0.8368], ["N", 0.8348, 0.6637, 0.4208], ["O", 0.0228, 0.4187, 0.4992], ["B", 0.3525, 0.6403, 0.9348], ["N", 0.404, 0.3801, 0.4999], ["O", 0.1892, 0.14, 0.4259], ["B", 0.4457, 0.1448, 0.8802], ["N", 0.9223, 0.029, 0.7975], ["O", 0.5364, 0.926, 0.5879], ["B", 0.8143, 0.8915, 0.4689], ["B", 0.3063, 0.3966, 0.667], ["B", 0.6038, 0.4262, 0.8016], ["N", 0.8774, 0.4027, 0.7482], ["B", 0.087, 0.295, 0.8007], ["B", 0.9806, 0.475, 0.5814], ["B", 0.4824, 0.6268, 0.7253], ["B", 0.7664, 0.498, 0.9302], ["O", 0.2563, 0.1404, 0.7203], ["B", 0.5769, 0.8354, 0.7823], ["N", 0.0613, 0.5221, 0.6018], ["B", 0.0315, 0.2908, 0.6676], ["B", 0.2665, 0.6932, 0.4914], ["O", 0.9972, 0.0988, 0.4471], ["B", 0.6238, 0.895, 0.5042], ["B", 0.1816, 0.715, 0.5922], ["N", 0.5391, 0.4748, 0.8923], ["N", 0.8917, 0.8412, 0.5699], ["N", 0.0117, 0.0188, 0.9357], ["B", 0.035, 0.0973, 0.6256], ["O", 0.2104, 0.992, 0.8243], ["O", 0.0556, 0.8572, 0.8027], ["O", 0.0695, 0.2955, 0.447], ["N", 0.3473, 0.6535, 0.8197], ["B", 0.9329, 0.3467, 0.9392], ["B", 0.0735, 0.6277, 0.878], ["N", 0.6295, 0.1002, 0.4254], ["N", 0.0371, 0.8983, 0.6948], ["N", 0.5175, 0.2532, 0.8734], ["N", 0.6092, 0.3878, 0.7636], ["B", 0.4863, 0.992, 0.9349], ["N", 0.273, 0.7375, 0.9413], ["N", 0.4874, 0.7854, 0.6433], ["N", 0.3059, 0.2298, 0.594], ["N", 0.336, 0.4062, 0.9856], ["B", 0.9679, 0.2796, 0.8638], ["B", 0.3131, 0.0544, 0.821], ["B", 0.3011, 0.5722, 0.631], ["B", 0.3486, 0.4237, 0.9458], ["B", 0.4183, 0.4484, 0.5287], ["B", 0.4229, 0.2157, 0.9424], ["O", 0.7866, 0.2923, 0.4444], ["B", 0.6806, 0.0611, 0.4608], ["N", 0.4278, 0.8954, 0.9549], ["O", 0.8646, 0.8428, 0.5009], ["O", 0.0946, 0.2484, 0.6977], ["B", 0.9329, 0.5691, 0.8246], ["N", 0.0558, 0.5081, 0.4389], ["B", 0.81, 0.3307, 0.5533], ["N", 0.4273, 0.9062, 0.4292], ["B", 0.5066, 0.8617, 0.6174], ["B", 0.1273, 0.0313, 0.5601], ["N", 0.5352, 0.1745, 0.7517], ["O", 0.8683, 0.4849, 0.8085]]}, "definitions": "The barrier for holes is the channel's valence edge less the insulator's, and that for electrons is the insulator's conduction edge less the channel's. By our own rule, the glass's valence edge passes over one filled level for every 20 anions, which in oxides usually puts it 0.2 to 0.7 eV under the highest, and with nitrogen can put it further. Its conduction edge passes over up to as many empty levels that are spread over fewer than ten atoms.", "notes_on_the_results": {"why_null": "Most of this design's stacks have no gap, so charge can cross their interfaces and pin the line-up. The mean barriers are left null, as are those of each stack with no gap."}, "run_times": ["r²SCAN and HSE06 on the channel's crystal in our DFT code (8 atoms): 44 s on 16 vCPUs (Intel Xeon).", "melt, quench and vibrations of the glass with PET-MAD, 6 runs (150 atoms): 3,141 to 7,347 s each on 4 vCPUs (AMD EPYC).", "r²SCAN relaxation of the glass in our DFT code, 6 runs (150 atoms): 185 to 853 s each on 16 vCPUs (AMD EPYC, Intel Xeon).", "levels of the glass in our DFT code, once with HSE06 and twice with dielectric-dependent PBE0, 6 runs (150 atoms): 237 to 1,122 s each on 16 vCPUs (AMD EPYC, Intel Xeon).", "melt and quench of the insulator on the channel with PET-MAD, 10 runs (288 atoms): 902 to 2,020 s each on 16 vCPUs (AMD EPYC, Intel Xeon).", "r²SCAN relaxation of the stack in our DFT code, 10 runs (288 atoms): 310 to 717 s each on 16 vCPUs (AMD EPYC, Intel Xeon)."]}